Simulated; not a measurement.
{"material": "amorphous Hf₅₀Zr₃₁Si₁₉ oxide", "nominal_atomic_percent": {"Hf": 16.67, "O": 66.67, "Si": 6.33, "Zr": 10.33}, "how_its_cells_were_made": "The learned potential PET-MAD-S 1.6 cooled 6 melts of about 100 atoms (starting temperature 4000 to 4400 K) at 88 to 97 K/ps, with its pressure corrected to DFT's, to 45% of their starting temperature, and then to 300 K in a few ps. VASP, in r²SCAN+rVV10 without spin, then relaxed each glass's atoms and volume at 0 K. Springs kept the hot anions from pairing. So fast a quench leaves more disorder than a real glass has, and the composition may really crystallise or unmix.", "cell": "Number 1 of 6. One cell's values scatter about the glass's.", "atoms_in_the_cell": {"Hf": 17, "O": 66, "Si": 6, "Zr": 10}, "structure": {"method": "A learned potential's quench, last relaxed in r²SCAN+rVV10 by our DFT code.", "cubic_cell_side_angstrom": 10.695, "positions_angstrom": {"Hf": [[8.92, 9.06, 9.6], [0.92, 10.68, 0.93], [7.73, 7.74, 2.58], [6.23, 0.72, 1.87], [5.66, 5.63, 1.33], [10.12, 5.17, 4.63], [10.29, 6.82, 7.98], [4.27, 4.8, 4.2], [3.49, 3.25, 1.58], [9.08, 1.15, 6.48], [5.35, 7.88, 8.15], [5.85, 0.06, 5.74], [4.57, 8.19, 4.29], [2.68, 6.53, 6.69], [1.58, 9.86, 6.25], [4.01, 8.58, 0.81], [0.2, 7.57, 1.01]], "O": [[10.0, 0.0, 10.29], [6.88, 8.67, 9.45], [4.07, 7.86, 6.39], [1.33, 7.95, 7.26], [8.35, 4.06, 4.86], [1.87, 0.93, 2.43], [1.41, 3.41, 1.64], [8.11, 3.64, 10.06], [10.54, 9.44, 2.07], [5.91, 4.2, 2.98], [7.77, 1.88, 2.58], [5.69, 9.77, 7.49], [7.36, 4.5, 7.62], [6.36, 8.86, 4.81], [4.36, 6.74, 0.17], [3.91, 10.0, 5.19], [7.2, 1.17, 0.07], [7.99, 6.59, 4.26], [4.35, 1.49, 1.79], [10.64, 8.0, 9.69], [1.41, 8.8, 4.51], [2.64, 10.63, 7.66], [5.69, 3.89, 5.55], [7.94, 10.41, 5.75], [5.61, 0.77, 3.85], [4.9, 3.44, 8.04], [1.65, 2.64, 7.79], [6.3, 5.62, 9.75], [3.16, 2.93, 3.74], [7.63, 5.7, 1.78], [3.76, 5.13, 2.26], [4.35, 1.78, 6.13], [9.11, 8.51, 7.65], [6.75, 7.18, 6.94], [4.56, 1.02, 9.12], [8.86, 7.97, 0.86], [2.99, 6.77, 4.11], [9.24, 6.26, 6.28], [5.45, 10.02, 0.58], [3.85, 6.3, 8.3], [9.96, 4.06, 2.91], [2.3, 0.42, 10.27], [0.65, 3.58, 5.08], [0.59, 5.69, 0.4], [3.97, 9.16, 9.42], [7.47, 9.86, 2.32], [10.58, 10.66, 6.75], [3.84, 9.4, 2.72], [3.12, 4.65, 5.95], [5.67, 7.55, 2.32], [1.94, 8.67, 0.86], [5.08, 3.84, 0.44], [10.19, 1.34, 1.81], [8.2, 0.4, 8.56], [6.79, 1.76, 6.71], [9.78, 1.34, 4.51], [0.62, 5.01, 7.96], [8.87, 6.05, 9.15], [0.2, 3.25, 9.98], [9.7, 2.61, 7.91], [9.07, 8.77, 3.99], [5.41, 6.29, 4.79], [2.64, 4.09, 10.36], [1.85, 1.0, 5.01], [0.36, 6.71, 3.01], [0.97, 6.29, 5.38]], "Si": [[1.12, 4.22, 0.27], [7.7, 4.94, 9.15], [1.4, 7.25, 4.12], [5.53, 2.78, 6.72], [0.37, 3.44, 8.32], [3.3, 10.69, 9.1]], "Zr": [[2.44, 2.7, 6.0], [7.9, 3.82, 2.86], [6.18, 10.65, 9.4], [9.17, 10.64, 3.08], [8.19, 8.3, 5.77], [7.08, 5.43, 5.84], [3.51, 0.6, 3.62], [4.39, 4.71, 9.42], [8.92, 1.8, 9.91], [0.57, 2.36, 3.33]]}}, "density": {"method": "The volume that VASP's r²SCAN+rVV10 gave after the learned potential's quench.", "known_error": "It was 4% from the measured density (root mean square) in 45 oxide glasses and dense films.", "g_per_cm3": 7.02}, "thermal_conductivity": {"method": "Calculated by the harmonic theory of Allen and Feldman, in r²SCAN+rVV10 without spin, by our plane-wave PAW DFT code. That relaxed the cell's atoms again at its volume, to 0.003 eV/Å, and found its force constants by perturbation theory, at 500 eV and Γ. They were interpolated to 4×4×4 wavevectors, with the long-ranged forces of the Born charges. A mode's diffusivity sums its couplings to the others by the heat flux, and we gave that sum's delta function a Gaussian's standard deviation of 1.2 meV, which is four spacings of the lower half of the modes. The modes have Bose–Einstein statistics, and the structure is frozen at every temperature. Anharmonicity, the long free paths of sound waves, any electrons' heat and a film's interfaces are left out.", "known_error": "It usually reads low, and it failed its check on films. For about 55 bulk oxide glasses at room temperature, it gave a median 0.8 of the measured value, and 0.65 to 1.1 for eight in ten. About a quarter of those were measured as diffusivities, which we multiplied by our own heat capacities. For 19 oxide and nitride films the median was 0.8 too, but that range was 0.5 to 1.6, and it predicted the changes between one laboratory's films no better than assuming none. In–Zn and In–Ga–Zn oxides read 0.45 to 0.75, and no oxide of Hf or Zr could be checked. Other temperatures are nearly unchecked, and the cold values can be much lower still, as Si₃N₄'s was at 100 K.", "at_300_k_w_per_m_k": 0.819, "along_x_y_and_z_at_300_k_w_per_m_k": [0.874, 0.788, 0.794], "by_temperature_w_per_m_k": {"100 K": 0.408, "150 K": 0.563, "200 K": 0.678, "250 K": 0.76, "300 K": 0.819, "400 K": 0.892, "500 K": 0.934, "600 K": 0.959}}, "dielectric_response": {"method": "Perturbation theory in r²SCAN+rVV10 by our DFT code, on a shifted 2×2×2 mesh, with the ions' part from the harmonic modes at Γ. One soft mode can dominate that part in a cell.", "known_error": "These weren't themselves checked against measurements. In 356 oxide cells both constants were a median 2% above those of a method in VASP, whose static constant erred by about 25% against measured oxides. That one was 1.6 to 1.8 times too high for five of nine films with much La or Zr, and only 0.4 to 0.6 of the four highest measured constants, those of Nb₂O₅, SrTa₂O₆, LaLuO₃ and a bismuth borate.", "electronic_dielectric_constant": 4.1, "static_dielectric_constant": 18.8, "mean_born_charges_e": {"Hf": 4.97, "O": -2.37, "Si": 3.71, "Zr": 4.96}}, "run_times": ["r²SCAN+rVV10 relaxation, perturbation theory with a field and Allen–Feldman sums in our DFT code (99 atoms): 782 s on 16 vCPUs (AMD EPYC)."]}